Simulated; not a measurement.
{"formula": "Sc2Co2Ge2C", "space_group": "C2/m", "property": "electric field gradients and quadrupole couplings", "method": {"name": "r²SCAN", "program": "dft", "known_error": "In our tests on 74 crystals, none a known magnet or with a U, 83 quadrupole couplings lay typically 10% from the measured ones, but small ones can be far off, and in four salts with nearly degenerate d orbitals Fe's Mössbauer splittings were mostly 1.6 to 3 times too large."}, "notes": ["The gradients are for atoms at rest. Vzz is the tensor's principal value of largest size. A coupling is the size of eQVzz/h, for the isotope's tabulated quadrupole moment Q (Stone, IAEA, INDC(NDS)-0833, 2021).", "The gradients are those of the magnetic state, whose order, uneven filling of the orbitals or slight distortion can give a site a gradient or an asymmetry that the structure's symmetry forbids. Where it makes a site's atoms differ, the largest is given. An NQR line leaves out the hyperfine field of that order, which would split it.", "The remaining notes are on the crystal's structure and ground state.", "r²SCAN puts the magnetic metals Cr, Fe and Co too low in energy beside many of their compounds, so one that has been made can seem unstable, most of all where that element is among its competing phases."], "caution": "Some of these results are doubtful; see the notes after them.", "values": {"sites": {"Sc": {"Vzz_1e21_V_per_m2": -1.03, "asymmetry": 0.52, "Vzz_axis": "along b", "isotope": "45Sc", "quadrupole_coupling_size_MHz": 5.48, "highest_NQR_line_MHz": 1.14}, "Co": {"Vzz_1e21_V_per_m2": 2.54, "asymmetry": 0.39, "isotope": "59Co", "quadrupole_coupling_size_MHz": 25.8, "highest_NQR_line_MHz": 5.44}, "Ge": {"Vzz_1e21_V_per_m2": 8.88, "asymmetry": 0.11, "isotope": "73Ge", "quadrupole_coupling_size_MHz": 42.1, "highest_NQR_line_MHz": 7.01}, "C": {"Vzz_1e21_V_per_m2": -2.99, "asymmetry": 0.44}}}, "structure": {"cell": {"a": 10.295, "b": 3.725, "c": 6.501, "beta": 126.97}, "sites": [["Sc", "4i", 0.4409, 0, 0.7145], ["Co", "4i", 0.1952, 0, 0.0834], ["Ge", "4i", 0.1546, 0, 0.6846], ["C", "2a", 0, 0, 0]], "relaxed_in": "r²SCAN", "starting_structure": "a calculated one from the Alexandria database"}, "ground_state": {"method": "r²SCAN", "program": "dft", "energy_above_hull_meV_per_atom": 28, "magnetic_order": "antiferromagnetic"}, "notes_on_the_results": {"notes": ["At Co, Ge and C, a coarser mesh of k-points may change the gradient by up to a quarter, or by 0.04 × 10²¹ V/m² where it is small.", "The remaining notes are on the crystal's structure and ground state.", "DFT often gives a metal weak moments that the real one lacks, so this one's may not be real."]}, "run_times": {"this_property": ["r²SCAN single point with electric field gradients, 2 runs (14 atoms, spin-polarised): 47 s (480 k-points) and 85 s (960 k-points) on 16 vCPUs (AMD EPYC)."]}}